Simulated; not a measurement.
{"property": "capture of carriers at a defect's level", "host": "β-Si₃N₄", "formula": "Si3N4", "space_group": "P6_3/m", "defect": "S on a site of N", "symbol": "S_N", "level": "(-2/-3)", "lies_on": "site 2 of N's 2 kinds (3 Si at a mean 1.74 Å in the crystal)", "method": "Every value is calculated by DFT, and not measured, in our plane-wave PAW DFT code. Each is under its method's name: the screened hybrid HSE06; DD-r²SCAN, which is r²SCAN with a share of 1/ε∞ = 0.248 of unscreened exact exchange; the middle-range hybrid HISS; or plain r²SCAN, whose gap is too narrow. The cell has 168 sites, on r²SCAN's lattice, with one mean-value k-point and smooth cutoffs centred on 480 eV (HSE06 and HISS) and 510 eV (DD-r²SCAN and r²SCAN). Each charge's start came from a search of many sites, shapes and spins in r²SCAN and HSE06. HSE06 relaxed those starts. To find two states that a downhill path joins, one charge's structure is then given the other charge and relaxed. Each method relaxed both states at those spins, and followed each along the line through the minima, with closed shells kept unpolarised. Lower electronic states were searched for at both minima's structures, and not at the other points. The points take a looser SCF tolerance than the default, which moved a test's energy by under 0.2 meV. Where the carrier leaves its orbital on the defect, the difference of the two curves is extended as a straight line. Levels have Kumagai and Oba's correction (Phys. Rev. B 89, 195205), and count from that method's own band edges. The ions beyond the cell are added, as a second vibration that a point charge displaces, to the relaxation energies, Huang–Rhys factors, light, barriers and cross-sections. Cross-sections follow Alkauskas, Yan and Van de Walle (Phys. Rev. B 90, 075202), on each method's anharmonic curves. All take HSE06's electron–phonon coupling with the bands within 26 meV of the edge, uncorrected for the cell's charge, and a point charge's Sommerfeld factor at HSE06's harmonic mean mass. That analysis is by our own code. There is no spin–orbit coupling, dispersion term, vibrational entropy or narrowing of the gap by vibrations.", "lab_check": {"result": "This kind missed most of the marks that were set before it was compared with measurements. Only its levels passed. The figures are HSE06's, mostly for Si, Ge and GaN, and no gate oxide or silicon nitride was checked.", "levels": "Passed in HSE06 and DD-r²SCAN, and missed in the other two. 55 of 57 were found, and missed by 0.13 eV on average (10% of the gap), and by up to 0.67. DD-r²SCAN's missed by 0.13, HISS's by 0.18 and r²SCAN's by 0.28. Differences within a host missed by 0.14 eV, which is 90% of their mean size, though those over 0.2 eV had the right sign in 93% of pairs. The only three in oxides (Ga₂O₃ and ZnO) were all about 0.4 eV too shallow (34 to 71% of their depth). HSE06's gaps of GaN and AlN are 8% too narrow, and the other hybrids' 5 to 16% too wide. Oxides' gaps may be further off.", "relaxation_energies": "Missed. 20 were too large by 0.17 eV on average (53% of the measured mean), as an offset and not a factor, and the other hybrids' were larger still. In GaN about 0.07 eV of that comes from how the measured ones are defined. Changes within a host were good to 28%, and those over 0.1 eV had the right sign in 96% of pairs. Ten phonon energies were 37% too low, largely as they leave out the ions beyond the cell.", "light": "Missed. All 16 energies were too low, by 0.45 eV on average (17%; DD-r²SCAN's missed by 12% and HISS's by 11%) and by up to 1.3 in ZnO, though changes over 0.2 eV within a host all had the right sign. Ten widths in GaN were within 11% on average, but their order was unreliable.", "cross_sections": "Missed badly. 30 of 44 got a value. The 16 that release under three times their relaxation energy were off by a median factor of 10, and by up to 10⁵. The other 14 were off by a median factor of about 6,000, and by up to 10¹⁰ or more, nearly all too low, as were all 7 at attractive centres.", "barriers": "Missed. The cross-sections' own had a value for only 11, which missed by 0.02 eV on average, or as much as their size. Of the 16 classical barriers on the curves, 8 were under 0.1 eV, and the rest were 0.12 to 2.3 eV. So a high barrier or a small cross-section here doesn't show that the real capture is slow."}, "known_error": "A random sample, of 69 levels of 25 defects, was repeated in HSE06 in a cell about twice as large, at one k-point. In gaps over 2 eV the levels moved by 0.3% of the gap on average, the relaxation energies by 1.5% of their mean and the barriers by 5% of theirs. In narrower gaps those were 1.3%, 7% and 27%, the last mostly in a few cases. Cross-sections typically moved under twofold, but at worst by over 10⁵ (in Ge). By the later, fuller set of those repeats, about one in nine distances between the minima, and one in seven Huang–Rhys factors, moved by 10% or more. Searching 26 crossings in all coordinates changed their barriers by about 20% of their mean, and lowered 5 by over 0.1 eV. In a small cell, VASP's HSE06 repeated 172 sums of the two relaxation energies to 0.3% of their mean in the wider gaps, and to 0.5% in the narrower. In one more it ended in another electronic state, and was 55% higher. A barrier that rests on an extended curve is rough. Searching 47 defects again, with three times the random moves, found a state that was over 0.1 eV lower at 5 of their 154 stable charges (3%), all in oxides.", "definitions": "Q is the mass-weighted distance along the straight line from the higher charge's minimum (x = 0) to the lower's (x = 1). A charge's relaxation energy is its energy at the other's structure above its own minimum. Its phonon energy is from the cell's curvature along Q about that minimum, and its Huang–Rhys factor counts the phonons in its relaxation. A barrier on the curves is the least classical energy at which the two states meet, with the carrier at its band's edge. Tunnelling or a crossing off the line can make a real activation energy far lower, and a repulsive centre's field adds to it. Marcus's is (released − λ)²/4λ, for the mean relaxation energy λ, where the two are within twofold. A capture is inverted if it releases more than the final charge's relaxation energy. Light's energies are vertical ones, between the level and that band's edge. They're given where they lie in the gap and both charges keep the carrier on the defect, and don't show that it glows. A width is at half height, for a Gaussian. It takes one vibration along the line for all those in the cell, and so is narrower than they would give wherever soft and stiff ones both take part. A cross-section is for direct capture by many phonons alone, into one final structure, and is the coefficient over √(3kT/m), with the density-of-states mass. It leaves out capture through excited or hydrogen-like states, other vibrations, Auger capture and light, so a real one can be far larger. The carrier is taken to be in its band, though many oxides trap holes by themselves. A host's atom between the sites, with an empty site beside it, has sometimes just swung aside by about 1 Å, with its bonds whole. A small v is a vacancy.", "notes_with_values_in_HSE06_unless_they_name_another_method": ["Some of these results are doubtful; see the notes after them."], "band_gap_eV": {"HSE06": 5.77, "DD-r²SCAN": 6.95, "HISS": 6.62, "r²SCAN": 4.99}, "level_above_valence_band_eV": {"HSE06": 4.13, "DD-r²SCAN": 4.81, "HISS": 4.73, "r²SCAN": 3.57}, "distance_between_the_minima_u½Å": {"HSE06": 4.19, "DD-r²SCAN": 4.25, "HISS": 4.33, "r²SCAN": 4.14}, "longest_move_of_an_atom_Å": {"HSE06": 0.57, "DD-r²SCAN": 0.57, "HISS": 0.58, "r²SCAN": 0.56}, "part_of_each_relaxation_energy_from_ions_beyond_the_cell_eV": 0.21, "states": [{"charge": -2, "net_spin_μB": 1, "structure_in_HSE06": "One S lies between the sites, with 3 Si at 2.18 to 2.54 Å and 3 N at 2.65 to 2.79 Å. A 3-fold site of N is empty, 1.98 Å from the S.", "relaxation_energy_eV": {"HSE06": 1.15, "DD-r²SCAN": 1.25, "HISS": 1.29, "r²SCAN": 1.12}, "phonon_energy_meV": {"HSE06": 29, "DD-r²SCAN": 30, "HISS": 30, "r²SCAN": 29}, "Huang_Rhys_factor": {"HSE06": 34.0, "DD-r²SCAN": 36.0, "HISS": 37.0, "r²SCAN": 33.0}}, {"charge": -3, "net_spin_μB": 0, "structure_in_HSE06": "One S lies between the sites, with 3 Si at 2.21 to 2.84 Å and 4 N at 2.63 to 2.81 Å. A 3-fold site of N is empty, 2.23 Å from the S. Of the host's other atoms, these have drawn together: Si–Si from 3.05 to 2.46 Å and Si–Si from 3.05 to 2.46 Å.", "relaxation_energy_eV": {"HSE06": 1.37, "DD-r²SCAN": 1.47, "HISS": 1.55, "r²SCAN": 1.32}, "phonon_energy_meV": {"HSE06": 28, "DD-r²SCAN": 29, "HISS": 30, "r²SCAN": 28}, "Huang_Rhys_factor": {"HSE06": 43.0, "DD-r²SCAN": 45.0, "HISS": 47.0, "r²SCAN": 42.0}}], "electron_capture": {"reaction": "S_N(-2) + e⁻ → S_N(-3)", "centre": "repulsive", "energy_released_eV": {"HSE06": 1.64, "DD-r²SCAN": 2.14, "HISS": 1.89, "r²SCAN": 1.42}, "barrier_on_the_curves_eV": {"HSE06": 0.02, "HISS": 0.04, "r²SCAN": 0.0}, "Marcus's_barrier_eV": {"HSE06": 0.03, "DD-r²SCAN": 0.11, "HISS": 0.04, "r²SCAN": 0.01}, "emitted_light_eV": {"HSE06": 0.27, "DD-r²SCAN": 0.66, "HISS": 0.34, "r²SCAN": 0.1}, "its_width_at_0_K_eV": {"DD-r²SCAN": 0.51}, "absorbed_light_that_frees_the_carrier_eV": {"HSE06": 2.79, "DD-r²SCAN": 3.39, "HISS": 3.18, "r²SCAN": 2.54}, "doubts_on_the_cross_section": "With the coupling at S_N(-2) instead, HSE06 gives 3.8e-21 cm². A point charge overstates the repulsion of so heavy or weakly screened a carrier.", "direct_multiphonon_cross_section_at_300_K_cm²": {"HSE06": 9.1e-19, "DD-r²SCAN": 7.2e-20, "HISS": 6.9e-19, "r²SCAN": 1.5e-18}, "its_range_among_the_hybrids_in_decades": 1.1, "in_HSE06": {"coupling_eV_per_u½Å": 0.067, "coupling_taken_at": "S_N(-3)", "Sommerfeld_factor_at_300_K": 1.1e-05, "coefficient_at_300_K_cm³_per_s": 1.3e-11, "cross_section_cm²": {"150 K": 2.6e-20, "450 K": 4.8e-18}, "its_activation_energy_near_300_K_eV": 0.12}}, "hole_capture": {"reaction": "S_N(-3) + h⁺ → S_N(-2)", "centre": "attractive", "energy_released_eV": {"HSE06": 4.13, "DD-r²SCAN": 4.81, "HISS": 4.73, "r²SCAN": 3.57}, "barrier_rests_on_an_extended_curve_in": "HSE06, DD-r²SCAN and HISS", "barrier_on_the_curves_eV": {"HSE06": "over 2.5", "DD-r²SCAN": "over 2.5", "HISS": "over 2.5", "r²SCAN": "not found, as too few points count"}, "Marcus's_barrier_eV": {"HSE06": 1.63, "DD-r²SCAN": 2.19, "HISS": 1.93, "r²SCAN": 1.13}, "emitted_light_eV": {"HSE06": 2.98, "DD-r²SCAN": 3.56, "HISS": 3.44, "r²SCAN": 2.45}, "its_width_at_0_K_eV": {"HSE06": 0.46, "DD-r²SCAN": 0.47, "HISS": 0.47, "r²SCAN": 0.46}, "absorbed_light_that_frees_the_carrier_eV": {"HSE06": 5.5, "DD-r²SCAN": 6.29, "HISS": 6.28, "r²SCAN": 4.89}, "doubts_on_the_cross_section": "In HSE06 the capture releases over three times its relaxation energy, where one vibration gives far too little, and other routes usually take over. An attractive centre often captures much faster through its hydrogen-like states.", "direct_multiphonon_cross_section_at_300_K_cm²": {"HSE06": "under 1e-24", "DD-r²SCAN": "under 1e-24", "HISS": "under 1e-24"}, "in_HSE06": {"coupling_eV_per_u½Å": 0.033, "coupling_taken_at": "S_N(-2)", "Sommerfeld_factor_at_300_K": 62.0}}, "agreement_between_methods": {"the_level_lies": {"in the gap's upper half": "HSE06, DD-r²SCAN, HISS and r²SCAN"}, "the_lower_barrier_on_the_curves_is": {"the electron's": "HSE06, DD-r²SCAN and HISS"}, "the_electron's_capture_is": {"inverted": "HSE06, DD-r²SCAN, HISS and r²SCAN"}, "the_hole's_capture_is": {"inverted": "HSE06, DD-r²SCAN, HISS and r²SCAN"}, "range_of_λ_among_the_hybrids_as_percent_of_its_mean": 12}, "atoms_in_HSE06": {"orbital_that_takes_the_carrier": "By Löwdin's projections at x = 0.4 and one k-point, which can make like atoms differ, it has 29% on Si3 (mostly p), 23% on S1 (mostly p), 11% on Si2 (mostly p) and 11% on Si1 (mostly p), and 2% on the half of the atoms that is furthest from the defect.", "bonds_and_near_distances_that_change_most_Å_from_-2_to_-3": ["Si3–S1 2.278 → 2.868", "Si4–S1 2.539 → 2.274", "Si1–Si3 2.721 → 2.459", "Si1–N2 1.828 → 1.969", "Si1–N1 1.852 → 1.987", "Si1–Si2 2.591 → 2.461"], "columns": "atom | place at x = 0, in Å from the defect's middle | move to x = 1, in Å | moments at x = 0 and 1, in μB | Bader charges likewise", "nearest_atoms": ["S1 | 0.43 -0.86 0.24 | 0.18 -0.25 -0.48 | 0.18 0.00 | -1.38 -1.41", "Si1 | -1.52 -0.05 -0.30 | 0.25 0.09 0.06 | 0.14 0.00 | 2.53 2.52", "Si2 | 0.19 1.29 -1.71 | 0.01 0.00 -0.05 | 0.09 0.00 | 2.04 1.90", "Si3 | 0.35 1.19 1.25 | -0.14 0.10 0.04 | 0.25 0.00 | 2.44 1.89", "Si4 | 2.69 0.22 -0.22 | -0.16 -0.09 -0.01 | 0.00 0.00 | 3.14 3.11", "N1 | -3.11 0.89 -0.26 | 0.05 0.01 0.03 | 0.01 0.00 | -2.37 -2.34", "N2 | -1.85 -1.12 -1.74 | -0.01 0.01 0.02 | 0.02 0.00 | -2.38 -2.35"]}, "curves_in_HSE06": {"columns": "x | Q in u½Å | the cell's energy in eV above its own minimum, of S_N(-2) | of S_N(-3). Brackets mark a point that the curve leaves out, as one charge's electrons are changing their state there or before it, and a dash one that wasn't obtained.", "points": ["-0.96 | -4.02 | 2.711 | –", "-0.73 | -3.05 | 1.401 | (3.545)", "-0.51 | -2.14 | 0.631 | 2.607", "-0.32 | -1.36 | 0.226 | 1.972", "0.00 | 0.00 | 0.000 | 1.168", "0.20 | 0.84 | 0.058 | 0.794", "0.40 | 1.68 | 0.202 | 0.482", "0.60 | 2.52 | 0.401 | 0.232", "0.80 | 3.35 | 0.645 | 0.063", "1.00 | 4.19 | 0.943 | 0.000", "1.30 | 5.47 | 1.558 | 0.167", "1.57 | 6.58 | 2.324 | 0.614", "1.85 | 7.75 | (3.371) | 1.402", "2.14 | 8.99 | – | 2.591"]}, "host_crystal": {"primitive_cell_Å": ["0.0000 0.0000 -2.9061", "3.8027 -6.5865 0.0000", "-7.6055 0.0000 0.0000"], "supercell_matrix": [[0, 2, 1], [0, 1, -1], [-4, -1, 0]], "nearest_image_Å": 13.2, "means_over_directions_in_r²SCAN": {"optical_permittivity": 4.02, "static_permittivity": 7.75, "mean_longitudinal_optical_phonon_meV": 130}, "masses_of_one_band_and_valley_in_HSE06": {"electron": {"density_of_states": 0.71, "harmonic_mean": 0.47}, "hole": {"density_of_states": 1.0, "harmonic_mean": 0.96}}}, "notes_on_the_results": {"notes_with_values_in_HSE06_unless_they_name_another_method": ["This S_N(-2) lies 0.22 eV above the lowest that was found at that charge, and so is metastable. The level between the two charges' lowest states is at 4.35 eV from the valence band's edge.", "In S_N(-2), S has left its site.", "S_N(-2) is never the lowest charge (a negative U), by at least 0.37 eV: -1 and -3 are equal at 4.72 eV from the valence band's edge, though their lowest states and its own aren't all on one kind of site.", "In S_N(-3), S has left its site.", "At the other charge's structure S_N(-3) has a lower electronic state than the one whose values are given: by 0.09 eV in DD-r²SCAN (net spin 0 μB) and 0.05 eV in r²SCAN (net spin 0 μB)."]}, "run_times": ["HSE06 relaxation and search for lower electronic states in our DFT code, 4 runs (168 atoms): 20 to 26 s each on one H200.", "HSE06 in our DFT code: both charges' relaxations, the points of both curves, and the searches for lower electronic states (168 atoms): 139 s on one H200.", "HSE06 relaxation of the perfect supercell, and band edges in the primitive cell, in our DFT code (168 atoms): 27 s on one H200.", "HSE06 electron–phonon couplings with the band edges in our DFT code (168 atoms): 98 s on one H200.", "DD-r²SCAN in our DFT code: both charges' relaxations, the points of both curves, and the searches for lower electronic states (168 atoms): 227 s on one H200.", "DD-r²SCAN relaxation of the perfect supercell, and band edges in the primitive cell, in our DFT code (168 atoms): 17 s on one H200.", "HISS in our DFT code: both charges' relaxations, the points of both curves, and the searches for lower electronic states (168 atoms): 276 s on one H200.", "HISS relaxation of the perfect supercell, and band edges in the primitive cell, in our DFT code (168 atoms): 37 s on one H200.", "r²SCAN in our DFT code: both charges' relaxations, the points of both curves, and the searches for lower electronic states (168 atoms): 421 s on 32 vCPUs (AMD EPYC).", "r²SCAN relaxation of the perfect supercell, and band edges in the primitive cell, in our DFT code (168 atoms): 12 s on 32 vCPUs (AMD EPYC)."]}